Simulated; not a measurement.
{"formula": "YCoGe", "space_group": "P4/nmm", "property": "magnetic ground state among collinear orders", "method": {"name": "r²SCAN", "program": "dft", "known_error": "On metals of V to Ni other than oxides and halides in our tests, it told rightly whether a magnet has a net moment or is an antiferromagnet in 82 of 96, made strong magnets' net moments 14% too large on average, and gave moments to 13 of 22 that have no magnetic order. Its competing phases and elements may have used any of our builds. Put on one zero, their energies agreed within 0.13 meV per atom in nine of ten, but about one magnetic run in fifty ended in another state."}, "notes": ["The moments are spins alone, and a site's is that within a sphere whose radius is about 0.4 of its atom's shortest bond.", "r²SCAN puts the magnetic metals Cr, Fe and Co too low in energy beside many of their compounds, so one that has been made can seem unstable, most of all where that element is among its competing phases.", "Plain r²SCAN's moments in the antiferromagnetic metals that we tested were about right where the measured ones are large, but 1 to 2 μB too high where those are about 2 μB or less. Plain r²SCAN also gives moments, small or large, to many metals that have no magnetic order."], "caution": "Some of these results are doubtful; see the notes after them.", "values": {"magnetic_order": "antiferromagnetic", "kind_of_order_is_decided_in_this_method": true, "net_moment_μB_per_formula_unit": 0.0, "site_moments_μB": {"Y": [0.08, -0.08, 0.0], "Co": [1.4, -1.4], "Ge": [0.04, -0.04, 0.0]}, "list_of_orders": [{"order": "the ground state's order (spins opposed in 1/4 of the Co–Co pairs at 2.98 Å and all at 6.30 Å)", "energy_meV_per_magnetic_atom": -28}, {"order": "spins opposed in 1/4 of the Co–Co pairs at 2.98 Å and half at 6.30 Å", "energy_meV_per_magnetic_atom": -26}, {"order": "spins opposed in none of the Co–Co pairs at 2.98 Å and all at 6.30 Å", "energy_meV_per_magnetic_atom": -5.0}, {"order": "spins opposed in none of the Co–Co pairs at 2.98 Å and half at 6.30 Å", "energy_meV_per_magnetic_atom": -2.8}, {"order": "parallel spins", "energy_meV_per_magnetic_atom": 0}, {"order": "spins opposed in all of the Co–Co pairs at 2.98 Å and none at 6.30 Å", "energy_meV_per_magnetic_atom": 74}]}, "structure": {"origin_choice": 2, "cell": {"a": 4.19, "c": 6.354}, "sites": [["Y", "2c", 0.25, 0.25, 0.3051], ["Co", "2a", 0.75, 0.25, 0], ["Ge", "2c", 0.25, 0.25, 0.7968]], "relaxed_in": "r²SCAN", "starting_structure": "a calculated one from the Open Quantum Materials Database"}, "ground_state": {"method": "r²SCAN", "program": "dft", "energy_above_hull_meV_per_atom": 7}, "notes_on_the_results": {"notes": ["By their coarse meshes of k-points, the list's energies can be several meV off.", "Spins are opposed in 1/4 of the Co–Co pairs at 2.96 Å and in half at 4.19 Å. The spins form (112) layers 2.2 Å apart, two up and two down.", "This is the lowest state found from 12 collinear starts. The list's distances and energies, per Co, are from rougher runs with fewer k-points, on the structure relaxed from parallel spins. With the two compared states relaxed and with the full k-points, this state lies 39 meV per Co below parallel spins. The list leaves out further states, from −2.7 up.", "In its magnetic order, a distortion strains the crystal by up to 0.2% and shifts atoms by up to 0.04 Å, which is averaged out in the structure that is given."]}}